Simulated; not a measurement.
{"formula": "KCe(CO3)(PO4)", "space_group": "P2_1", "property": "spin–orbit splittings at the band edges", "method": {"name": "r²SCAN with spin–orbit coupling", "program": "dft", "known_error": "In our tests on 11 semiconductors with no atom heavier than tellurium, r²SCAN's split-off energies were typically 5% under the measured ones (in Carrier and Wei, arXiv:cond-mat/0403409), while its gaps are usually too narrow, and its spin splittings have had only one test against measurement (Sakano et al., arXiv:1205.3005)."}, "notes": ["The bands, and so the gap, were made self-consistent with spin–orbit coupling, with no atom moved.", "Coordinates of k are in the reciprocal axes of the conventional cell.", "The remaining notes are on the crystal's structure and ground state.", "The gap in r²SCAN is typically 20 to 30% too narrow, by our tests."], "caution": "Some of these results are doubtful; see the notes after them.", "values": {"r²SCAN_gap_without_the_coupling_eV": 1.39, "r²SCAN_gap_with_the_coupling_eV": 1.3, "valence_top_at": "zone-boundary point k = (0.5, 0, 0)", "conduction_bottom_at": "near k = (0.08, 0, 0.25)", "valence_spin_splitting_meV": 0, "valence_spin_splitting_coefficient_α_eV_Å": "under 0.05", "conduction_spin_splitting_meV": 14, "conduction_spin_splitting_coefficient_α_eV_Å": 0.06}, "structure": {"cell": {"a": 4.404, "b": 6.966, "c": 10.318, "beta": 88.51}, "sites": [["K", "2a", 0.1502, 0, 0.1465], ["Ce", "2a", 0.2343, 0.9637, 0.6632], ["C", "2a", 0.5673, 0.9421, 0.898], ["P", "2a", 0.3586, 0.4644, 0.5882], ["O", "2a", 0.24, 0.4701, 0.4488], ["O", "2a", 0.278, 0.9772, 0.8835], ["O", "2a", 0.2625, 0.6414, 0.6688], ["O", "2a", 0.2564, 0.2854, 0.6651], ["O", "2a", 0.2964, 0.9627, 0.4355], ["O", "2a", 0.284, 0.4262, 0.2135], ["O", "2a", 0.3228, 0.4211, 0.994]], "relaxed_in": "r²SCAN", "starting_structure": "a calculated one from the Alexandria database"}, "ground_state": {"method": "r²SCAN", "program": "dft", "energy_above_hull_meV_per_atom": 24, "magnetic_order": "none"}, "notes_on_the_results": {"notes": ["r²SCAN's gap with the coupling, 1.30 eV, is well under HSE06's with spin–orbit coupling, 2.72, which can make the spin splittings many times too large.", "Without the coupling, neither edge is a threefold level that lies clear of the other bands, so no split-off energy is given.", "Spins at the valence edge: the band's two branches lie within 1 meV of each other. Near the zone-boundary point k = (0.5, 0, 0) they have no splitting that is linear in k, or one with a coefficient under 0.05 eV Å. The fit gives about 0.011, which is too small to be resolved here.", "Spins at the conduction edge: the next level's spin isn't opposed to the edge's. The edge and the nearest level with an opposed spin lie 14 meV apart. The edge lies 0.191 Å⁻¹ from Γ, where time reversal makes them meet, and 3.8 meV lower than the band there. Near Γ they part by 2αk, with a linear coefficient α of 0.06 eV Å along [1 0 0] and next to nothing across it. The spins keep mostly to one axis, along [1 0 2]. Their component along it makes up 100% of their squared length, with each direction of k weighted by its splitting squared. Rashba's pattern makes up 50% of the spins' squared length, with the same weights.", "The remaining notes are on the crystal's structure and ground state.", "The crystal's relaxation moved far from the starting structure."]}, "run_times": {"this_property": ["r²SCAN+SOC single point with band energies (22 atoms, 30 k-points, with a search for the band edges over many further k-points): 2.3 min on 16 vCPUs (Intel Xeon)."]}}